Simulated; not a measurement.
{"material": "amorphous SiO₂/largely crystalline HfO₂ with an oxide layer of 75% Bi and 25% La", "family": "dipole layers between amorphous silica and largely crystalline hafnia", "design": {"dopant": "La", "codopant": "Bi", "share": 75}, "added_cations_1e14_per_cm2": {"Bi": 5.44, "La": 1.81}, "method": "Learned potentials made this structure. NEP89 quenched the two films, and PET-MAD relaxed them, and then, with every mass set to 25 u, melted the middle of the stack at 5000 K, held it at 3200 K for 4.5 ps, cooled it to 1400 K in 9 ps and then to 100 K, and relaxed it. r²SCAN at 500 eV (PAW, Γ point, dipole correction) then relaxed it for up to 12 steps, towards 0.12 eV/Å. Atoms tagged 0 stayed where the potentials put them, and those tagged 2 moved as one body. The undoped stacks' and crystalline oxides' values were calculated beforehand in the DFT code, with the same PAW files. A threshold shift is the vacuum step of a blank, which is the same stack with a layer of HfO₂, less this stack's.", "check_against_measurements": "This method missed its check: for six elements, differences between mean shifts were 0.32 V off, where 0.25 was allowed and predicting no change gives 0.44. That supports a large change's direction, and not its size. The other quantities are unchecked. No measured shift was compared for Bi.", "limits": "There is no silicon channel, gate metal or fixed charge, and the layer was put at the interface by hand. The potentials have no explicit long-range electrostatics. PET-MAD's energies favour large dipoles more than r²SCAN's do, so it probably exaggerates differences between layers. The slab's free faces can set its gap. The melt's height is fixed by an assumed volume for each oxide, which the added thickness mostly repeats.", "note": "This is one small glass. Its step scatters from glass to glass by 0.6 to 1.2 V, depending on the layer, so only the mean of many is a prediction. A state's shares are as the DFT code divides it among the atoms, and another division would give other shares.", "zero_of_the_shifts": "The blank only adds HfO₂ to HfO₂, which should shift nothing, yet its vacuum step lies 0.26 ± 0.05 V from that of the stack with no layer, for an unknown cause. So the zero of these shifts is unsure by about that much, and those from the blank were mostly more negative than the measured ones.", "threshold_shift_of_all_cells_V": {"mean": -0.705, "standard_error": 0.06, "cells": 126, "mean_from_the_stack_with_no_layer": -0.448}, "r2SCAN": {"vacuum_step_hafnia_less_silica_eV": -0.234, "slab_gap_eV": 2.83, "highest_filled_state_shares": {"O": 0.94, "Si": 0.0, "Hf": 0.05, "Bi": 0.02, "La": 0.0}, "lowest_empty_state_shares": {"O": 0.45, "Si": 0.01, "Hf": 0.02, "Bi": 0.5, "La": 0.01}, "threshold_shift_V": -1.41, "largest_force_left_eV_per_angstrom": 0.428, "dopants": {"Bi": {"effective_coordination_number": 3.65, "oxygen_bond_angstrom": 2.187, "share_of_its_oxygens_on_Si": 0.48, "share_of_its_oxygens_on_Hf": 0.48}, "La": {"effective_coordination_number": 4.55, "oxygen_bond_angstrom": 2.393, "share_of_its_oxygens_on_Si": 0.5, "share_of_its_oxygens_on_Hf": 0.4}}, "Si_O_Si_bridges": 41, "oxygens_on_one_Si": 14, "O_O_bonds": 0}, "structure_from_the_learned_potentials": {"cell_angstrom": [10.5, 10.5, 29.0], "elements": "O Si Si O O Si Si O O Si O O Si O O O O O Si O O O O O O O O O Si O O Si O O O Si Si O O O Si O O O Si O O Si O O Si Si Si O Si O O O O Si O O Si Si Si O Si Si O O O O O O Hf O Hf Hf O O O O Hf Hf O Hf O O O O O O Hf Hf O O Hf Hf O O Hf O O Hf Hf O O O O Hf Hf O O Hf O O Hf O O O O O Hf O O Hf O Hf O Hf O O O O Hf O O O Hf O O O O Hf O Bi O La O O Bi O O O O O Bi O O Bi Bi Bi O La", "tags": "01110100000101101000111101010101000000001111011110100011100101011101100111221122212122111222121122112212222111121121112212121211122222121122112111111111111111111111", "positions_angstrom": [[0.079, 10.281, 7.418], [9.571, 4.018, 10.227], [7.152, 5.795, 10.324], [0.561, 3.8, 9.553], [1.404, 2.57, 7.214], [6.948, 3.161, 8.872], [5.028, 10.358, 6.782], [2.867, 2.865, 5.104], [10.083, 4.404, 7.437], [9.795, 4.608, 5.826], [2.537, 8.238, 8.186], [8.428, 3.03, 9.598], [1.362, 2.436, 5.592], [8.64, 8.386, 11.481], [4.327, 0.399, 10.795], [9.0, 10.304, 5.258], [6.993, 7.315, 9.768], [5.268, 10.115, 8.361], [1.043, 3.939, 8.014], [8.203, 4.44, 5.475], [8.618, 9.167, 8.893], [3.766, 6.472, 11.675], [2.797, 0.458, 13.49], [9.639, 8.393, 14.08], [4.459, 1.349, 6.478], [10.066, 10.457, 12.344], [0.972, 0.906, 5.202], [5.14, 6.986, 13.818], [0.024, 10.211, 5.78], [0.294, 4.883, 13.93], [4.045, 9.175, 6.249], [4.292, 7.821, 15.005], [6.815, 3.069, 7.258], [0.403, 8.743, 5.259], [2.076, 5.134, 7.619], [9.358, 0.05, 8.47], [3.682, 5.298, 7.841], [0.218, 3.483, 5.065], [10.279, 6.094, 5.376], [7.656, 1.917, 5.139], [4.983, 5.908, 12.615], [7.727, 9.997, 13.337], [8.772, 5.44, 10.361], [1.856, 4.733, 11.665], [0.621, 7.326, 5.999], [3.69, 5.226, 9.484], [5.213, 9.172, 15.13], [5.552, 0.38, 9.771], [6.761, 9.988, 10.503], [2.228, 7.192, 5.788], [9.078, 9.21, 12.832], [4.264, 2.882, 5.95], [7.805, 0.562, 6.004], [8.265, 0.832, 7.549], [2.172, 1.751, 14.244], [6.131, 1.916, 9.545], [6.483, 4.662, 9.341], [6.435, 10.212, 6.0], [4.238, 3.925, 7.207], [2.683, 5.743, 10.695], [4.31, 6.599, 7.087], [1.52, 6.613, 9.963], [3.308, 7.849, 6.797], [0.771, 4.047, 12.685], [1.155, 7.794, 8.894], [9.862, 0.898, 9.747], [7.058, 3.302, 5.687], [7.75, 8.699, 10.162], [0.643, 8.973, 9.855], [5.545, 3.432, 5.07], [0.199, 7.421, 7.584], [1.428, 2.605, 13.081], [9.889, 7.229, 20.286], [6.395, 5.762, 11.766], [4.329, 3.752, 22.409], [0.447, 3.755, 23.883], [5.944, 8.962, 19.775], [3.497, 7.128, 18.274], [5.744, 5.507, 21.926], [3.215, 5.502, 22.121], [2.889, 0.251, 23.931], [7.149, 7.302, 20.034], [6.993, 2.001, 23.509], [0.884, 5.557, 19.823], [8.466, 5.503, 22.121], [6.994, 9.001, 23.509], [1.036, 1.239, 15.319], [1.852, 0.145, 19.692], [9.878, 3.69, 20.199], [8.138, 7.251, 23.933], [5.698, 3.755, 23.881], [5.742, 2.005, 21.924], [3.378, 3.798, 18.737], [1.744, 9.0, 23.511], [7.138, 3.748, 20.111], [10.018, 5.568, 18.35], [1.743, 5.501, 23.512], [4.33, 7.253, 22.41], [4.618, 8.859, 18.303], [3.297, 2.569, 15.073], [1.743, 2.002, 23.509], [0.448, 0.255, 23.882], [9.283, 3.838, 16.519], [9.581, 3.752, 22.409], [9.58, 7.254, 22.409], [0.447, 7.257, 23.885], [0.493, 2.006, 21.926], [7.375, 8.96, 18.083], [9.863, 0.307, 20.267], [8.616, 7.24, 18.591], [6.041, 5.519, 19.837], [3.216, 9.001, 22.121], [1.912, 3.792, 20.188], [8.594, 3.782, 18.625], [8.139, 0.251, 23.932], [8.761, 0.24, 16.437], [8.603, 0.217, 18.592], [4.621, 3.739, 20.34], [2.888, 7.249, 23.934], [3.215, 2.004, 22.12], [7.496, 5.478, 18.339], [8.465, 9.003, 22.121], [9.717, 1.902, 15.969], [2.889, 3.751, 23.935], [1.95, 7.339, 19.811], [9.579, 0.253, 22.408], [7.103, 0.201, 19.971], [6.044, 2.024, 19.785], [4.127, 6.95, 16.317], [4.329, 0.253, 22.408], [5.697, 0.256, 23.882], [0.494, 5.507, 21.927], [8.466, 2.003, 22.119], [5.697, 7.256, 23.884], [0.746, 8.961, 19.811], [0.494, 9.006, 21.925], [7.529, 2.046, 18.276], [4.596, 0.329, 20.162], [6.994, 5.501, 23.511], [5.744, 9.005, 21.926], [4.614, 7.195, 20.237], [10.013, 1.874, 18.154], [8.139, 3.751, 23.934], [0.798, 2.008, 19.755], [1.986, 8.512, 17.423], [10.388, 5.606, 16.091], [8.827, 7.06, 16.455], [8.084, 1.642, 12.396], [9.924, 3.538, 11.758], [8.742, 2.213, 14.301], [1.23, 9.059, 15.549], [4.708, 5.394, 18.348], [4.781, 2.278, 18.208], [2.81, 8.256, 14.427], [5.74, 1.656, 13.365], [2.18, 5.395, 18.165], [3.475, 0.398, 18.225], [9.883, 8.998, 18.375], [4.651, 4.438, 13.19], [1.035, 0.237, 10.841], [4.738, 10.287, 12.945], [5.23, 3.198, 14.737], [2.148, 2.261, 18.22], [7.594, 8.87, 15.614]]}, "structure_after_r2SCAN": {"cell_angstrom": [10.5, 10.5, 29.0], "elements": "O Si Si O O Si Si O O Si O O Si O O O O O Si O O O O O O O O O Si O O Si O O O Si Si O O O Si O O O Si O O Si O O Si Si Si O Si O O O O Si O O Si Si Si O Si Si O O O O O O Hf O Hf Hf O O O O Hf Hf O Hf O O O O O O Hf Hf O O Hf Hf O O Hf O O Hf Hf O O O O Hf Hf O O Hf O O Hf O O O O O Hf O O Hf O Hf O Hf O O O O Hf O O O Hf O O O O Hf O Bi O La O O Bi O O O O O Bi O O Bi Bi Bi O La", "tags": "01110100000101101000111101010101000000001111011110100011100101011101100111221122212122111222121122112212222111121121112212121211122222121122112111111111111111111111", "positions_angstrom": [[0.079, 10.281, 7.418], [9.574, 3.999, 10.202], [7.177, 5.806, 10.238], [0.559, 3.771, 9.534], [1.404, 2.57, 7.214], [6.957, 3.144, 8.868], [5.028, 10.358, 6.782], [2.867, 2.865, 5.104], [10.083, 4.404, 7.437], [9.795, 4.608, 5.826], [2.537, 8.238, 8.186], [8.435, 3.005, 9.585], [1.362, 2.436, 5.592], [8.65, 8.31, 11.344], [4.393, 0.338, 10.797], [9.0, 10.304, 5.258], [6.991, 7.298, 9.619], [5.268, 10.115, 8.361], [1.043, 3.939, 8.014], [8.203, 4.44, 5.475], [8.629, 9.137, 8.788], [3.781, 6.468, 11.642], [2.985, 0.332, 13.234], [9.589, 8.196, 13.915], [4.459, 1.349, 6.478], [10.137, 10.317, 12.3], [0.972, 0.906, 5.202], [5.249, 7.084, 13.661], [0.024, 10.211, 5.78], [0.513, 4.828, 13.798], [4.045, 9.175, 6.249], [4.496, 7.792, 15.003], [6.815, 3.069, 7.258], [0.403, 8.743, 5.259], [2.076, 5.134, 7.619], [9.358, 0.05, 8.47], [3.682, 5.298, 7.841], [0.218, 3.483, 5.065], [10.279, 6.094, 5.376], [7.656, 1.917, 5.139], [5.043, 5.941, 12.544], [7.776, 9.896, 13.254], [8.79, 5.43, 10.289], [1.991, 4.575, 11.553], [0.621, 7.326, 5.999], [3.742, 5.215, 9.461], [5.435, 9.134, 15.118], [5.589, 0.368, 9.759], [6.822, 9.973, 10.434], [2.228, 7.192, 5.788], [9.099, 9.087, 12.712], [4.264, 2.882, 5.95], [7.805, 0.562, 6.004], [8.265, 0.832, 7.549], [2.315, 1.554, 14.038], [6.131, 1.906, 9.519], [6.492, 4.645, 9.307], [6.435, 10.212, 6.0], [4.238, 3.925, 7.207], [2.732, 5.706, 10.666], [4.31, 6.599, 7.087], [1.548, 6.556, 9.942], [3.308, 7.849, 6.797], [0.888, 3.912, 12.566], [1.165, 7.76, 8.897], [9.86, 0.846, 9.774], [7.058, 3.302, 5.687], [7.762, 8.665, 10.049], [0.646, 8.916, 9.868], [5.545, 3.432, 5.07], [0.199, 7.421, 7.584], [1.447, 2.41, 12.916], [10.683, 6.973, 20.083], [6.439, 5.814, 11.676], [5.132, 3.439, 22.226], [1.25, 3.442, 23.7], [6.713, 8.644, 19.609], [4.22, 6.819, 18.209], [6.547, 5.194, 21.743], [4.018, 5.189, 21.938], [3.692, -0.062, 23.749], [7.934, 6.978, 19.892], [7.795, 1.688, 23.326], [1.651, 5.213, 19.679], [9.269, 5.189, 21.938], [7.796, 8.688, 23.326], [1.239, 0.989, 15.126], [2.643, -0.13, 19.574], [10.655, 3.362, 20.015], [8.941, 6.938, 23.75], [6.501, 3.442, 23.698], [6.545, 1.692, 21.741], [4.115, 3.478, 18.566], [2.547, 8.687, 23.328], [7.903, 3.456, 19.894], [10.742, 5.233, 18.238], [2.546, 5.188, 23.329], [5.133, 6.939, 22.227], [5.376, 8.532, 18.138], [3.371, 2.5, 14.825], [2.546, 1.688, 23.326], [1.25, -0.058, 23.7], [9.961, 3.595, 16.381], [10.384, 3.439, 22.226], [10.382, 6.941, 22.226], [1.25, 6.944, 23.702], [1.296, 1.693, 21.743], [8.12, 8.6, 17.958], [10.641, -0.019, 20.077], [9.404, 6.928, 18.457], [6.803, 5.222, 19.645], [4.019, 8.688, 21.938], [2.692, 3.464, 20.029], [9.348, 3.509, 18.462], [8.942, -0.062, 23.749], [9.283, -0.184, 16.284], [9.337, -0.093, 18.45], [5.403, 3.421, 20.14], [3.691, 6.936, 23.751], [4.018, 1.691, 21.937], [8.239, 5.225, 18.102], [9.268, 8.69, 21.938], [10.003, 1.617, 15.846], [3.692, 3.438, 23.752], [2.746, 6.962, 19.773], [10.382, -0.06, 22.225], [7.861, -0.086, 19.795], [6.786, 1.727, 19.58], [4.615, 6.737, 16.188], [5.131, -0.06, 22.225], [6.5, -0.057, 23.699], [1.297, 5.194, 21.744], [9.268, 1.69, 21.936], [6.5, 6.942, 23.702], [1.58, 8.645, 19.616], [1.297, 8.692, 21.742], [8.27, 1.755, 18.031], [5.377, 0.02, 19.958], [7.797, 5.188, 23.328], [6.547, 8.692, 21.743], [5.405, 6.885, 20.064], [10.716, 1.525, 17.957], [8.942, 3.438, 23.751], [1.54, 1.683, 19.563], [2.609, 8.316, 17.618], [11.238, 5.226, 15.965], [9.919, 6.961, 16.32], [8.22, 1.555, 12.365], [9.961, 3.53, 11.722], [8.895, 2.048, 14.296], [1.277, 8.686, 15.997], [5.44, 5.105, 18.166], [5.509, 1.97, 18.006], [2.936, 8.157, 14.687], [5.872, 1.628, 13.22], [2.899, 5.086, 17.994], [4.212, 0.065, 18.038], [10.662, 8.753, 18.16], [4.758, 4.476, 13.144], [1.102, 0.178, 10.836], [4.968, 10.176, 12.888], [5.317, 3.126, 14.605], [2.873, 1.956, 18.027], [7.928, 8.55, 15.524]]}, "run_times": ["melt and quench of 2 cells with the learned potential PET-MAD, 64 runs (164 atoms): 2,636 to 8,797 s each on 4 vCPUs (AMD EPYC, Intel Xeon).", "r²SCAN relaxation, 127 runs (164 atoms): 116 to 1,249 s each on 16 vCPUs (AMD EPYC, Intel Xeon).", "HSE06 single point, 4 runs (164 atoms): 659 to 1,110 s each on 16 vCPUs (Intel Xeon)."]}